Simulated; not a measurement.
{"film": "amorphous In–Ga–Zn oxide (In:Ga:Zn = 1:3:6)", "defect": "one added H", "method": "Plane-wave PAW DFT in VASP 6.6.1, with the potentials In_d, Ga_d_GW, Zn, O and H, at 450 eV, in a periodic amorphous cell of about 72 metal atoms, made self-consistent at the one k-point (¼, ¼, ¼). Each run begins with a rough one in PBEsol, which in a charged cell gives a BRMIX warning, as it starts from neutral atoms. Every run is a single point at a structure that r²SCAN relaxed in our DFT code, in a cell that a learned potential had quenched. A defect's structure is a minimum from a search about one site. It needn't be the lowest there, nor its charge the stable one. The cell has one defect for about 100 O, and a uniform background cancels any charge. Its O are matched to the perfect film's by the least movement, which also names any vacant site, and a distance from the defect is from the nearest of that site and its H. r²SCAN and LAK are meta-GGAs, and HSE06 is a screened hybrid. A shift is a core electron's binding energy, as XPS sees it, less its element's mean in the perfect cell. An initial-state shift has no hole, and is that of the depth of r²SCAN's 1s level, for the metals too. A shift with the hole comes from the cost in total energy of taking an electron from one atom's O 1s, In 3d, Ga 2p or Zn 2p shell and out of the cell, while the valence electrons relax, without spin, and the atoms and the other core electrons are held. That cost less the 1s level's depth is set against its mean over eight O, or two atoms of that metal, drawn at random from the perfect cell, and the difference is added to the initial-state shift. A defect's cell is aligned with the perfect one on the levels of the half of the atoms that lie furthest from the defect. The atoms described are any hydroxyl's O, the nearest metal to any H on metal and, where electrons are trapped, the nearby metal or pair of metals whose spheres gain most s electrons in r²SCAN. Beside an H, those must also match the metals that hold the electrons in our DFT code. If that leaves no O or no metal, the most changed one is added, which is that within 4 Å whose 1s level the defect moves most, up or down. In, Ga and Zn count as bonded to O within 2.65, 2.35 and 2.5 Å, and to H within 2.45, 2.2 and 2.25, and H to O within 1.3.", "film's_making": "The film is modelled by 8 cubic, periodic and stoichiometric cells of 154 atoms, with no surface and no hydrogen of their own. A learned potential cooled each from a melt, at 10 K/ps from 1,900 to 700 K, at no pressure. r²SCAN relaxed the cells to zero pressure, though a cube keeps a shear stress of about 1 GPa, and aged them: it put a vacancy (neutral, and +2) or a proton at each O, or a hydride beside each metal atom, relaxed, undid that and relaxed again, and kept any form that was over 0.04 eV lower with no O–O or metal–metal bond. A wider search can still find lower ones. A sputtered or ALD film isn't made so, and its structure may differ.", "known_errors": "An initial-state shift can have the wrong sign beside a defect: in our first 450 or so defects, r²SCAN's hole added 0.4 to 1.0 eV at a hydroxyl, and took 0.3 to 1.0 eV from a metal with trapped electrons, 0.2 ± 0.1 from a hydride's metal and 0.1 ± 0.2 from an O beside a vacancy. Beside a charged defect that was alone, with no free carriers, the shifts would be roughly 0.2 eV higher for each positive charge and lower for each negative one, which can be 100% of them, and that isn't added. The few drawn atoms leave the zero of the shifts with a hole unsure by about 0.04 eV, or 8% of a shift of 0.5 eV. In five defects' cells, a cutoff of 600 eV or four k-points moved r²SCAN's shifts by at most 0.01 eV, or 2% of their mean size. Between gases, such shifts were within about 5% of those of PySCF with all electrons, though each metal had only two or three gases. No larger cell was tried, and no second code has repeated a film.", "lab_check": "Against hydroxyls' measured O 1s shifts in eight crystalline hydroxides and oxyhydroxides, r²SCAN's were 14% (0.16 eV) off on average, mostly too small, which passes our bar of 25%. LAK's and HSE06's were 12% off. In amorphous InGaZnO₄, ZnGa₂O₄ and ZnAl₂O₄, seven separations of O 1s from a metal's line, less the same in that metal's own oxide, were 92% (0.23 eV) off in r²SCAN, which misses that bar, though the sources themselves scatter by 0.1 to 0.3 eV. The shifts of metal–metal bonds in GaSe and InSe had the right sign and were 33% too small, but are too few for a test. No shift at a vacancy or a hydride was checked.", "series": "XPS shifts: added H atoms in amorphous In–Ga–Zn oxide (In:Ga:Zn = 1:3:6)", "cell": {"name": "cell 4, site 108", "atoms_with_no_defect": "In7 Ga21 Zn42 O84", "side_Å": 12.47, "film's_density_g/cm³": 5.44}, "charge": "−1", "hydrogen_is": "a hydroxyl", "atoms_within_4_Å_of_the_defect_or_described_below,_by_their_numbers_in_this_cell,_xyz_in_Å": "H 154: 0.00 0.00 0.00; O 82: 0.57 0.49 0.63; O 148: -0.51 -1.62 -0.80; Ga 12: 1.84 -0.86 1.01; O 138: 0.77 0.79 -1.99; Zn 44: -2.22 -0.73 -0.33; Zn 43: 1.22 2.15 -0.52; Zn 35: -0.35 1.76 1.86; Zn 60: 1.09 -1.23 -2.06; O 115: 2.40 -1.65 -0.52; O 108: 0.77 -1.75 2.28; Zn 37: -1.27 -1.48 2.30; O 74: -2.42 0.50 -1.82; Zn 41: -0.92 1.40 -2.63; O 95: -0.02 3.20 0.61; Ga 21: -0.70 -3.29 -0.10; Zn 52: -2.99 0.28 1.89; O 127: 2.98 -0.04 2.14; O 141: -2.09 1.97 2.59; O 140: 0.73 1.71 3.48; O 90: 3.11 2.50 -0.01", "about_this_form": ["The perfect film here is a lower form of the cell, to which the search for this defect led, though the drawn atoms are the first form's.", "Its H is bonded as at charge +1, and metals nearby trap the two further electrons. Except in Ga-rich films with no In, such forms nearly always lie over their site's form at +1 in HSE06, even with the Fermi level at the conduction edge.", "The film doesn't go back once this defect is undone, so its changes include a lasting rearrangement."], "atoms": [{"line": "O 1s of atom 82", "is": "a hydroxyl's O", "neighbours_(and_how_many_O_each_metal_has)": "Ga at 1.89 Å (4 O), Zn at 1.99 Å (4 O), Zn at 2.12 Å (5 O); H at 0.981 Å", "from_the_defect_Å": 0.98, "in_the_perfect_film": "Zn at 1.94 Å (4 O), Zn at 1.98 Å (4 O), Zn at 1.99 Å (4 O), Zn at 2.00 Å (4 O)", "moved_from_there_Å": 2.28, "initial-state_shift_in_r²SCAN_eV": 1.13, "of_which_the_change_from_the_perfect_film_eV": 0.7, "shift_with_the_hole_eV": {"r²SCAN": 1.75, "LAK": 1.87, "HSE06": 1.77}}, {"line": "Zn 2p of atom 52", "is": "a metal with a share of the trapped electrons", "neighbours": "O at 1.97, 2.04 and 2.07 Å; nearest metal Zn at 2.50 Å", "from_the_defect_Å": 3.55, "in_the_perfect_film": "O at 1.93, 1.94, 1.95 and 2.07 Å; nearest metal Zn at 2.79 Å", "moved_from_there_Å": 0.43, "s_electrons_gained_in_r²SCAN": 0.06, "initial-state_shift_in_r²SCAN_eV": 0.7, "of_which_the_change_from_the_perfect_film_eV": 0.57, "shift_with_the_hole_eV": {"r²SCAN": -0.08, "LAK": -0.11, "HSE06": -0.14}}, {"line": "Zn 2p of atom 37", "is": "a metal with a share of the trapped electrons", "neighbours": "O at 1.93, 2.05 and 2.06 Å; nearest metal Zn at 2.50 Å", "from_the_defect_Å": 3.02, "in_the_perfect_film": "O at 1.87, 1.98, 1.98 and 2.00 Å; nearest metal Ga at 3.06 Å", "moved_from_there_Å": 0.33, "s_electrons_gained_in_r²SCAN": 0.05, "initial-state_shift_in_r²SCAN_eV": 0.68, "of_which_the_change_from_the_perfect_film_eV": 0.55, "shift_with_the_hole_eV": {"r²SCAN": 0.08, "LAK": 0.05, "HSE06": 0.04}}], "other_atoms_within_4_Å": {"columns": "the atom (and its neighbours), its distance from the defect in Å, its initial-state shift in r²SCAN, and the change in that from the perfect film, in eV", "rows": ["O 148 (GaZn2, was Ga2Zn2) 1.87 -0.24 -0.85", "Ga 12 (4 O) 2.26 0.08 -0.37", "O 138 (Zn4) 2.27 -0.44 -0.49", "Zn 44 (3 O, was 4 O) 2.36 0.38 0.33", "Zn 43 (5 O, was 4 O) 2.52 -0.31 -0.36", "Zn 35 (4 O) 2.59 -0.07 -0.05", "Zn 60 (5 O) 2.64 -0.13 -0.31", "O 115 (InGaZn) 2.96 0.08 0.18", "O 108 (Ga2Zn, was InGa2Zn) 2.98 0.46 -0.17", "O 74 (GaZn2) 3.07 -0.01 -0.17", "Zn 41 (4 O) 3.12 -0.34 -0.22", "O 95 (GaZn2) 3.26 -0.33 -0.33", "Ga 21 (4 O) 3.37 -0.02 -0.34", "O 127 (InGaZn) 3.67 -0.29 -0.38", "O 141 (Zn3, was Zn4) 3.87 -0.13 0.02", "O 140 (InGaZn2) 3.95 0.29 0.09", "O 90 (GaZn3) 3.99 -0.31 0.17"]}, "initial-state_shifts_in_r²SCAN_of_the_cell's_83_O_other_than_a_hydroxyl's": {"mean_change_from_the_perfect_film_of_the_10_within_4_Å_eV": -0.19, "greatest_eV": {"here": 0.93, "at_the_same_sites_in_the_perfect_film": 0.95}, "number_over_+0.8_eV": {"here": 1, "at_the_same_sites_in_the_perfect_film": 1}}, "rough_addition_to_the_shifts_beside_the_defect_if_it_were_alone,_with_no_background_or_free_carriers,_as_a_point_charge_in_the_film's_calculated_static_permittivity_eV": -0.23, "mean_seconds_for_one_hole_on_16_vCPUs,_with_the_last_two_starting_from_r²SCAN's_orbitals": {"the start in PBEsol": 222, "r²SCAN": 302, "LAK": 389, "HSE06": 2271}, "run_times": ["r²SCAN ground state, with core levels and field gradients, in VASP, 2 runs (154 to 155 atoms): 429 to 457 s each on 16 vCPUs (AMD EPYC, Intel Xeon).", "single points with a core hole in r²SCAN, then LAK, then HSE06, in VASP, 3 runs (155 atoms): 2,445 to 3,803 s each on 16 vCPUs (AMD EPYC, Intel Xeon).", "LAK ground state, with core levels and field gradients, in VASP (155 atoms): 699 s on 16 vCPUs (AMD EPYC).", "HSE06 ground state, with core levels and field gradients, in VASP (155 atoms): 2,749 s on 16 vCPUs (AMD EPYC)."]}